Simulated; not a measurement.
{"material": "Ga(010) on Nb₂O₅(111) (B-type pentoxide structure)", "family": "metal films on oxides and halides", "design": {"metal": "Ga(010)", "substrate": "Nb2O5(111)"}, "interface": "Ga(010) on Nb₂O₅(111) (B-type pentoxide structure)", "metal_structure": "α-gallium", "model": "A clean film on a clean face, at 0 K. It is strained to a common cell with at least six of its atoms to a layer, and never to a smaller one or a multiple of that, even where the two lattices match, so it usually meets the face at many different sites. The work of adhesion is the work to part them, or twice the metal's surface energy if that is less. The contact angle follows from it by the Young–Dupré equation.", "method": "r²SCAN+rVV10 with PAW at 450 eV, in the DFT code. The learned potential PET-MAD searched for the face's reconstruction and the film's placing, and DFT relaxed the lowest that it found, with the ceramic's lower half held and the film's outer layers rigid. There is no dipole correction. Each material's crystal and surface energy, and an insulator's band edges, were calculated once beforehand, and aren't among this design's timed runs.", "check_against_measurements": {"summary": "The work of adhesion was compared with published wetting, mostly read at second hand (Harding 1970, Ogino 1973, Li 1992, Gladkikh 2015, and others). Nearly all is of liquid drops, whose works were divided by 0.78, the median ratio of the liquids' measured tensions to the calculated surface energies. On 46 pairs, changes were 0.73 J/m² off, against 0.84 for predicting none, but changes of substrate alone were no better than predicting none, and Fe, Co and Ni on silica came out about 1 J/m² too low. So the least change is supported only for a change of metal. A single contact angle, fitted to all pairs, does better, at 0.60. Pairs that reacted in the laboratory were left out, though some are allowed here, such as Ti on MgO. The angle was not scored, and the height and the barrier are unchecked. Three pairs that were found later, on Y₂O₃ and BaTiO₃, were missed by 0.4 to 0.6 J/m², and leave those figures nearly as they are. Only 16 of the listed crystals were compared, so the rest are unchecked, as are films of Sb, Bi and compounds.", "properties": {"work of adhesion": {"bar": "missed, with an error in a change of 0.73 J/m² where at most 0.45 was allowed, and 73% of signs right where 80% were needed", "least_change_taken_as_resolved": "0.8 J/m²"}}, "failed": {"a work of adhesion's change between two substrates": "an error in a change of 0.68 J/m², against a bar of 0.45 and 0.60 for predicting no change"}}, "warnings": ["A barrier below about 1 eV may be no barrier at all, since r²SCAN's Fermi level stops near its own conduction edge, which lies up to 0.8 eV below HSE06's.", "There is no Hubbard U, and no spin unless the metal is a magnet, so electrons that pass to the oxide's cations are poorly described."], "caution": "Some of these results are doubtful; see the notes after them.", "work_of_adhesion_J_per_m2": 0.82, "work_to_part_J_per_m2": 0.82, "work_to_part_before_sides_relax_J_per_m2": 1.55, "work_to_part_by_PET_MAD_J_per_m2": 0.75, "contact_angle_degrees": 112, "metal_surface_energy_J_per_m2": 1.32, "ceramic_surface_energy_mean_of_both_faces_J_per_m2": 0.99, "first_layer_above_highest_ceramic_atom_angstrom": 1.64, "first_layer_to_nearest_ceramic_atom": {"Ga–O": {"least_angstrom": 1.91, "mean_angstrom": 2.38}, "Ga–Nb": {"least_angstrom": 2.76, "mean_angstrom": 3.3}}, "in_the_top_angstrom_of_a_cell_of_the_bare_face": "5 O and 2 Nb", "area_angstrom2": 100.8, "film_principal_strains": [0.0473, -0.0393], "angle_as_laid_between_film_shortest_in_plane_bond_and_face_shortest_repeat_degrees": 15.9, "k_mesh": [3, 3, 1], "electron_barrier_with_HSE06_edges_eV": 0.36, "ceramic_HSE06_gap_on_its_mesh_eV": 4.18, "barrier_range_over_the_middle_atoms_eV": 0.4, "barrier_definition": "The bulk's HSE06 conduction edge, lined up on the electrostatic potential at the slab's middle atoms, less the slab's r²SCAN+rVV10 Fermi level. The range is the span of those atoms' line-ups. That span is between single sites of a thin, relaxed slab, and isn't the mean's error. In 173 test designs the innermost atoms alone moved the mean by at most about 0.25 eV.", "bulk_HSE06_and_r2SCAN_edges_seconds_on_16_CPUs": 34, "crystals": ["Nb₂O₅ is indexed in C2/c, with a = 12.775 Å, b = 4.868 Å, c = 5.549 Å, β = 105.1°, as DFT relaxed it. It started from the Crystallography Open Database's entry 1528678, which PET-MAD relaxed first.", "Ga is indexed in Cmce, with a = 4.461 Å, b = 7.564 Å, c = 4.491 Å, as DFT relaxed it."], "structure_relaxed_by_PET_MAD": {"cell_angstrom": [[6.449, 7.371, 0.0], [-7.221, 7.371, 0.0], [0.0, 0.0, 31.248]], "elements": ["O", "O", "O", "O", "O", "O", "O", "O", "Nb", "Nb", "Nb", "Nb", "O", "O", "O", "O", "Nb", "Nb", "Nb", "Nb", "O", "O", "O", "O", "O", "O", "O", "O", "O", "O", "O", "O", "O", "O", "O", "O", "Nb", "Nb", "Nb", "Nb", "O", "O", "O", "O", "Nb", "Nb", "Nb", "Nb", "O", "O", "O", "O", "O", "O", "O", "O", "O", "O", "O", "O", "O", "O", "O", "O", "Nb", "Nb", "Nb", "Nb", "O", "O", "O", "O", "Nb", "Nb", "Nb", "Nb", "O", "O", "O", "O", "O", "O", "O", "O", "Ga", "Ga", "Ga", "Ga", "Ga", "Ga", "Ga", "Ga", "Ga", "Ga", "Ga", "Ga", "Ga", "Ga", "Ga", "Ga", "Ga", "Ga", "Ga", "Ga", "Ga", "Ga", "Ga", "Ga", "Ga", "Ga", "Ga", "Ga", "Ga", "Ga", "Ga", "Ga", "Ga", "Ga", "Ga", "Ga", "Ga", "Ga", "Ga", "Ga", "Ga", "Ga", "Ga", "Ga", "Ga", "Ga", "Ga", "Ga", "Ga", "Ga", "Ga", "Ga", "Ga", "Ga", "Ga", "Ga", "Ga", "Ga", "Ga", "Ga"], "positions_angstrom": [[-4.644, 8.405, 5.5], [2.191, 8.405, 5.5], [-0.003, 7.089, 5.932], [-6.838, 7.089, 5.932], [0.567, 2.934, 6.226], [0.181, 10.305, 6.226], [-2.774, 10.184, 6.386], [-2.388, 2.813, 6.386], [-4.763, 10.003, 6.434], [2.073, 10.003, 6.434], [2.106, 6.618, 6.453], [-4.729, 6.618, 6.453], [2.406, 4.895, 5.97], [-4.43, 4.895, 5.97], [-1.462, 12.39, 7.196], [-1.076, 5.018, 7.196], [-1.288, 10.582, 7.415], [-0.902, 3.211, 7.415], [5.808, 6.946, 7.417], [-1.027, 6.946, 7.417], [3.912, 7.046, 7.075], [-2.923, 7.046, 7.075], [1.11, 6.429, 7.998], [-5.725, 6.429, 7.998], [-4.891, 9.398, 8.12], [1.944, 9.398, 8.12], [-0.643, 8.69, 8.31], [-0.257, 1.318, 8.31], [0.539, 3.811, 9.027], [0.153, 11.182, 9.027], [-2.437, 10.53, 9.089], [-2.051, 3.158, 9.089], [-1.478, 13.545, 9.51], [-1.092, 6.174, 9.51], [2.858, 5.498, 9.834], [-3.977, 5.498, 9.834], [0.945, 5.501, 9.843], [0.559, 12.872, 9.843], [1.108, 1.869, 9.9], [0.722, 9.241, 9.9], [-5.772, 7.511, 10.266], [1.063, 7.511, 10.266], [-2.896, 8.11, 10.394], [3.94, 8.11, 10.394], [4.298, 6.368, 10.72], [-2.534, 6.363, 10.726], [-2.757, 10.079, 10.773], [-2.374, 2.722, 10.776], [-4.672, 10.078, 10.837], [2.16, 10.087, 10.839], [-0.76, 9.482, 11.169], [-0.373, 2.111, 11.168], [0.535, 5.048, 11.601], [0.147, 12.4, 11.593], [-2.435, 11.814, 11.71], [-2.05, 4.444, 11.714], [5.573, 6.927, 12.365], [-1.248, 6.925, 12.371], [2.97, 6.402, 12.402], [-3.855, 6.372, 12.402], [-2.805, 9.146, 12.933], [4.029, 9.169, 12.893], [-5.744, 8.623, 13.24], [1.093, 8.648, 13.225], [-0.802, 8.621, 13.228], [-0.414, 1.246, 13.21], [-1.038, 12.352, 13.167], [-0.637, 4.998, 13.198], [-0.792, 10.62, 13.66], [-0.409, 3.245, 13.632], [-4.561, 11.141, 13.789], [2.248, 11.133, 14.0], [-4.235, 9.345, 14.072], [2.625, 9.324, 14.059], [2.738, 5.738, 14.008], [-4.11, 5.756, 14.028], [0.79, 5.686, 14.229], [0.387, 13.113, 14.166], [-2.544, 12.762, 14.606], [-2.152, 5.422, 14.604], [-0.944, 8.193, 14.994], [5.83, 8.246, 14.986], [-4.142, 7.413, 15.096], [2.644, 7.409, 15.061], [-2.158, 12.519, 16.541], [-3.803, 17.039, 16.656], [-5.247, 21.479, 16.97], [0.29, 18.35, 16.513], [-1.398, 22.704, 16.834], [-6.802, 19.215, 16.613], [-1.202, 16.165, 16.777], [-2.729, 20.404, 16.57], [2.842, 17.53, 16.619], [-5.212, 14.726, 16.925], [-2.986, 14.79, 18.16], [-4.524, 19.136, 18.145], [1.076, 16.286, 18.184], [-0.476, 20.442, 18.127], [-2.123, 25.111, 18.105], [-0.445, 13.967, 18.13], [-1.993, 18.28, 18.129], [-3.547, 22.913, 18.259], [2.103, 19.698, 18.075], [-6.048, 16.958, 18.146], [-0.158, 13.207, 20.541], [-1.757, 17.63, 20.541], [-3.356, 22.052, 20.541], [2.267, 19.104, 20.541], [-5.781, 16.155, 20.541], [-1.643, 11.01, 20.541], [-3.241, 15.433, 20.541], [-4.84, 19.856, 20.541], [0.783, 16.907, 20.541], [-0.816, 21.33, 20.541], [-0.958, 15.418, 21.966], [-2.556, 19.841, 21.966], [3.066, 16.892, 21.966], [1.468, 21.315, 21.966], [-6.58, 18.367, 21.966], [-2.442, 13.222, 21.966], [-4.041, 17.644, 21.966], [1.582, 14.696, 21.966], [-0.017, 19.119, 21.966], [-1.615, 23.542, 21.966], [-2.17, 12.47, 24.323], [-3.769, 16.892, 24.323], [-5.368, 21.315, 24.323], [0.255, 18.367, 24.323], [-1.344, 22.79, 24.323], [-6.852, 19.119, 24.323], [-1.229, 16.17, 24.323], [-2.828, 20.593, 24.323], [2.795, 17.644, 24.323], [-5.253, 14.696, 24.323], [-2.97, 14.681, 25.748], [-4.568, 19.104, 25.748], [1.054, 16.155, 25.748], [-0.544, 20.578, 25.748], [-2.143, 25.001, 25.748], [-0.43, 13.959, 25.748], [-2.029, 18.382, 25.748], [-3.627, 22.804, 25.748], [1.995, 19.856, 25.748], [-6.053, 16.907, 25.748]]}, "structure_relaxed_by_DFT": {"cell_angstrom": [[6.449, 7.371, 0.0], [-7.221, 7.371, 0.0], [0.0, 0.0, 31.248]], "elements": ["O", "O", "O", "O", "O", "O", "O", "O", "Nb", "Nb", "Nb", "Nb", "O", "O", "O", "O", "Nb", "Nb", "Nb", "Nb", "O", "O", "O", "O", "O", "O", "O", "O", "O", "O", "O", "O", "O", "O", "O", "O", "Nb", "Nb", "Nb", "Nb", "O", "O", "O", "O", "Nb", "Nb", "Nb", "Nb", "O", "O", "O", "O", "O", "O", "O", "O", "O", "O", "O", "O", "O", "O", "O", "O", "Nb", "Nb", "Nb", "Nb", "O", "O", "O", "O", "Nb", "Nb", "Nb", "Nb", "O", "O", "O", "O", "O", "O", "O", "O", "Ga", "Ga", "Ga", "Ga", "Ga", "Ga", "Ga", "Ga", "Ga", "Ga", "Ga", "Ga", "Ga", "Ga", "Ga", "Ga", "Ga", "Ga", "Ga", "Ga", "Ga", "Ga", "Ga", "Ga", "Ga", "Ga", "Ga", "Ga", "Ga", "Ga", "Ga", "Ga", "Ga", "Ga", "Ga", "Ga", "Ga", "Ga", "Ga", "Ga", "Ga", "Ga", "Ga", "Ga", "Ga", "Ga", "Ga", "Ga", "Ga", "Ga", "Ga", "Ga", "Ga", "Ga", "Ga", "Ga", "Ga", "Ga", "Ga", "Ga"], "positions_angstrom": [[-4.644, 8.405, 5.5], [2.191, 8.405, 5.5], [-0.003, 7.089, 5.932], [-6.838, 7.089, 5.932], [0.567, 2.934, 6.226], [0.181, 10.305, 6.226], [-2.774, 10.184, 6.386], [-2.388, 2.813, 6.386], [-4.763, 10.003, 6.434], [2.073, 10.003, 6.434], [2.106, 6.618, 6.453], [-4.729, 6.618, 6.453], [2.406, 4.895, 5.97], [-4.43, 4.895, 5.97], [-1.462, 12.39, 7.196], [-1.076, 5.018, 7.196], [-1.288, 10.582, 7.415], [-0.902, 3.211, 7.415], [5.808, 6.946, 7.417], [-1.027, 6.946, 7.417], [3.912, 7.046, 7.075], [-2.923, 7.046, 7.075], [1.11, 6.429, 7.998], [-5.725, 6.429, 7.998], [-4.891, 9.398, 8.12], [1.944, 9.398, 8.12], [-0.643, 8.69, 8.31], [-0.257, 1.318, 8.31], [0.539, 3.811, 9.027], [0.153, 11.182, 9.027], [-2.437, 10.53, 9.089], [-2.051, 3.158, 9.089], [-1.478, 13.545, 9.51], [-1.092, 6.174, 9.51], [2.858, 5.498, 9.834], [-3.977, 5.498, 9.834], [0.945, 5.501, 9.843], [0.559, 12.872, 9.843], [1.108, 1.869, 9.9], [0.722, 9.241, 9.9], [-5.772, 7.511, 10.266], [1.063, 7.511, 10.266], [-2.896, 8.11, 10.394], [3.94, 8.11, 10.394], [4.3, 6.372, 10.737], [-2.532, 6.369, 10.746], [-2.764, 10.089, 10.793], [-2.384, 2.73, 10.795], [-4.683, 10.086, 10.828], [2.15, 10.094, 10.834], [-0.75, 9.495, 11.129], [-0.369, 2.124, 11.132], [0.537, 5.073, 11.584], [0.153, 12.429, 11.579], [-2.418, 11.806, 11.682], [-2.031, 4.435, 11.688], [5.566, 6.924, 12.336], [-1.257, 6.928, 12.341], [2.973, 6.365, 12.387], [-3.85, 6.321, 12.399], [-2.79, 9.179, 12.849], [4.031, 9.205, 12.833], [-5.761, 8.619, 13.234], [1.083, 8.638, 13.23], [-0.805, 8.637, 13.222], [-0.42, 1.261, 13.193], [-1.047, 12.375, 13.183], [-0.654, 5.018, 13.212], [-0.773, 10.626, 13.627], [-0.399, 3.255, 13.617], [-4.56, 11.113, 13.834], [2.259, 11.106, 14.091], [-4.209, 9.292, 14.057], [2.642, 9.286, 14.062], [2.738, 5.703, 14.003], [-4.105, 5.722, 14.041], [0.777, 5.697, 14.224], [0.383, 13.104, 14.178], [-2.527, 12.76, 14.542], [-2.126, 5.441, 14.56], [-1.029, 8.207, 14.965], [5.741, 8.239, 14.941], [-4.122, 7.421, 15.044], [2.682, 7.393, 15.019], [-2.173, 12.483, 16.512], [-3.805, 17.03, 16.682], [-5.26, 21.446, 16.947], [0.279, 18.332, 16.446], [-1.356, 22.703, 16.809], [-6.826, 19.247, 16.653], [-1.276, 16.189, 16.75], [-2.722, 20.452, 16.57], [2.809, 17.535, 16.609], [-5.206, 14.795, 16.891], [-2.991, 14.7, 18.146], [-4.477, 19.117, 18.145], [1.056, 16.278, 18.148], [-0.434, 20.476, 18.109], [-2.158, 25.058, 18.079], [-0.464, 14.018, 18.114], [-1.955, 18.362, 18.113], [-3.548, 22.856, 18.192], [2.074, 19.724, 18.038], [-6.081, 17.027, 18.117], [-0.16, 13.224, 20.524], [-1.759, 17.646, 20.524], [-3.357, 22.069, 20.524], [2.265, 19.121, 20.524], [-5.783, 16.172, 20.524], [-1.644, 11.027, 20.524], [-3.243, 15.45, 20.524], [-4.842, 19.873, 20.524], [0.781, 16.924, 20.524], [-0.818, 21.347, 20.524], [-0.959, 15.435, 21.948], [-2.558, 19.858, 21.948], [3.065, 16.909, 21.948], [1.466, 21.332, 21.948], [-6.582, 18.384, 21.948], [-2.444, 13.238, 21.948], [-4.043, 17.661, 21.948], [1.58, 14.713, 21.948], [-0.018, 19.136, 21.948], [-1.617, 23.558, 21.948], [-2.172, 12.486, 24.305], [-3.771, 16.909, 24.305], [-5.369, 21.332, 24.305], [0.253, 18.384, 24.305], [-1.345, 22.806, 24.305], [-6.854, 19.136, 24.305], [-1.231, 16.187, 24.305], [-2.83, 20.61, 24.305], [2.793, 17.661, 24.305], [-5.255, 14.713, 24.305], [-2.971, 14.698, 25.73], [-4.57, 19.121, 25.73], [1.053, 16.172, 25.73], [-0.546, 20.595, 25.73], [-2.145, 25.018, 25.73], [-0.432, 13.976, 25.73], [-2.031, 18.398, 25.73], [-3.629, 22.821, 25.73], [1.994, 19.873, 25.73], [-6.055, 16.924, 25.73]]}, "notes_on_the_results": {"warnings": ["Ga(010) is a costly face of α-Ga (1.32 J/m², against 0.75 for (100) by the same method), so it overstates how strongly gallium can hold."]}, "run_times": ["search of a film's placings with PET-MAD (144 atoms): 192 s on 16 vCPUs (AMD EPYC).", "r²SCAN+rVV10 relaxation of a slab, 5 runs (60 to 144 atoms): 32 to 602 s each on 16 vCPUs (AMD EPYC, Intel Xeon).", "r²SCAN+rVV10 levels of a slab (144 atoms): 92 s on 16 vCPUs (AMD EPYC)."]}